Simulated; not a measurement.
{"formula": "Y8Ru3Au2", "space_group": "Cmmm", "property": "Mössbauer parameters", "of": {"nucleus": "99Ru"}, "method": {"name": "r²SCAN", "program": "dft", "known_error": "In our tests its isomer shifts missed 11 measured ones by 0.06 mm/s on average, of a range of 1.9."}, "notes": ["The parameters are for atoms at rest. Velocities are for the γ ray of 89.4 keV. The coupling is eQVzz, for the excited level's tabulated quadrupole moment Q of +231 mb (Stone, IAEA, INDC(NDS)-0833, 2021). A site's number counts its element's sites in the structure's order.", "The isomer shift is against Ru metal, from the density at the nucleus by a straight line that is fitted to the measured shifts of 11 sites. Four of those are complex ions, which we calculated in salts of our own choice. We haven't compared this nucleus's calculated couplings with measured ones.", "Spin–orbit coupling is left out, which can move the gradients at and beside Au. In our tests it moved some heavy elements' by next to nothing, and Bi's in Bi₂Se₃ by over half."], "values": {"sites": {"Ru1": {"isomer_shift_mm_per_s": -0.16, "quadrupole_coupling_mm_per_s": 0.26, "Vzz_1e21_V_per_m2": 3.36, "asymmetry": 0.56, "Vzz_axis": "along b"}, "Ru2": {"isomer_shift_mm_per_s": 0.19, "quadrupole_coupling_mm_per_s": 0.43, "Vzz_1e21_V_per_m2": 5.53, "asymmetry": 0.02, "Vzz_axis": "along b"}}, "mean_isomer_shift_mm_per_s": 0.07}, "structure": {"cell": {"a": 9.764, "b": 13.879, "c": 4.871}, "sites": [["Y", "4i", 0, 0.1161, 0], ["Y", "4i", 0, 0.3814, 0], ["Y", "8q", 0.2483, 0.383, 0.5], ["Ru", "2c", 0.5, 0, 0.5], ["Ru", "4g", 0.2508, 0, 0], ["Au", "4j", 0, 0.2498, 0.5]], "relaxed_in": "r²SCAN", "starting_structure": "a calculated one from the Alexandria database"}, "ground_state": {"method": "r²SCAN", "program": "dft", "energy_above_hull_meV_per_atom": 66, "magnetic_order": "none"}, "notes_on_the_results": {"notes": ["At Ru1, a coarser mesh of k-points changes the quadrupole coupling by 0.02 mm/s.", "By Löwdin's projections, Ru1's d orbitals hold 7.56 electrons, and dxy + dx²−y² − (dxz + dyz)/2 − dz² is −0.02, with z along the axis of Vzz; Ru2's d orbitals hold 7.60 electrons, and dxy + dx²−y² − (dxz + dyz)/2 − dz² is −0.10, with z along the axis of Vzz. These counts move charge from anions to cations, so they compare only between sites with like neighbours, and to about 0.03 electron. A positive imbalance makes Vzz more positive, but uneven p orbitals, which aren't counted, often outweigh it."]}, "run_times": {"this_property": ["r²SCAN single point with electric field gradients, 2 runs (13 atoms): 10 s (250 k-points) and 29 s (600 k-points) on 16 vCPUs.", "r²SCAN single point (13 atoms, 250 k-points): 10 s on 16 vCPUs (AMD EPYC).", "Together these used 13 vCPU-minutes."]}}